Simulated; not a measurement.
{"material": "amorphous Sc₂O₃", "defect": "interstitial Na", "method": "These results are calculated by density functional theory, in the hybrid HSE06 unless a key names another functional. The film is modelled by 6 periodic cells, with no surface, which were chosen from 11 for a low energy and a wide gap. First the learned potential PET-MAD-S 1.6 quenched them from the melt at about 300 K/ps, with springs to keep hot anions from pairing. r²SCAN then aged each by keeping whichever of over 100 local disturbances lowered it, and r²SCAN+rVV10 relaxed it to zero stress. Plain r²SCAN then relaxed its atoms once more. Each site is a random hollow of a cell. The film only relaxes about the defect, and isn't melted or annealed with it, so an impurity that was there during growth may be bonded otherwise. The search can move the defect by a bond or more, and to another place at each charge. Our plane-wave PAW DFT code relaxed each charge at fixed volume and spin, first in r²SCAN (500 eV) from distorted starts and from the neighbouring charges' structures, and then in HSE06 (450 eV) from the best of those, at Γ. Spin–orbit coupling and zero-point motion are left out. Charged cells have Kumagai and Oba's correction, and vertical levels that of Gake et al., both in our own code, with the film's dielectric constants from perturbation theory in r²SCAN, at Γ in one to three of its cells.", "known_error": "In our tests, mostly on vacancies, H and main-group guests in oxides and nitrides, a site's thermodynamic level in HSE06 moved by 0.05 eV in VASP at the same structures (root mean square), by 0.2 in a cell four times as large, and by 0.2 with 60% more starts, which moved a mean of six sites by 0.1. Most hardly moved, and a few by 1 eV or more. Those starts moved HSE06's vertical levels by 0.4 eV, and formation energies in both HSE06 and r²SCAN by 0.2, apart from two sites in Si₃N₄. Where we compared them, HSE06's gaps of such cells lay from about 1.5 eV under measured ones (SiO₂ and AlN) to about 1 over (Nb₂O₅), so whether a level near an edge is in a real film's gap isn't settled.", "check_against_measurements": "In HSE06, eleven vertical levels in amorphous oxides were 0.9 eV from measured absorption, photoemission and detrapping energies (root mean square), which misses our bar of 0.6, though an absorption also has the attraction that these leave out. The error in a change was 1.2 eV, against 2.1 for predicting none. HSE06's thermodynamic levels in two silicate glasses failed against redox potentials in melts: under 80% of pairs were in order, and changes were worse than predicting none. A melt compensates each charge and these cells don't, and the errors follow the defect's charge, by about 1 eV for each unit.", "definitions": "A level is the Fermi level at which two relaxed charges are equal in energy, whatever barrier lies between them. A vertical level keeps the atoms of its first charge, and has no attraction between electron and hole. Each method's edges are its own highest filled and lowest empty levels of the same cell with nothing added. They can be tail states, and they and the film's own traps can lie on the miscoordinated atoms that a fast quench leaves. U is the level at which a charge gains an electron less that at which it loses one. It is given only at sites where every carrier is on or beside the defect, and the spin on the Na changes in both steps with no bond between anions made or broken, so its mean needn't be the difference of the mean levels. A carrier counts as spread if under about half of it lies in a sphere of 15 atoms' volume. So small a cell can't hold a shallow, hydrogen-like state. A state with no unpaired electron is spin-restricted. Each method has its own state of each charge, which is the lowest that it found, except that one with a spread carrier has to be 0.7 eV lower to count, and one with a carrier trapped elsewhere 0.5 eV. Charges that weren't tried can be lower, as the film itself can trap further carriers. A bond is any contact within 0.45 Å of the covalent radii's sum that no third atom bridges at over 80°. Formation energies have the Fermi level at the method's own valence edge, and exchange atoms with bcc Na. They leave out what the glass itself gained, where undoing the defect shows a gain. If the Na held all the change, its formal valence would be the charge. An atom's spin or share is that in its Voronoi cell.", "charges_tried": ["+1", "0"], "site": "2 of 6", "place_angstrom": [10.2, 7.95, 7.74], "the_host_cells_atoms_by_number_of_bonds_in_r2scan": {"O": {"3": 11, "4": 45, "5": 7}, "Sc": {"5": 8, "6": 30, "7": 4}}, "structure_before_relaxing_made_from_the_r2scan_host": {"lattice_angstrom": [[10.679, -0.24, -0.028], [-0.235, 10.701, 0.098], [-0.025, 0.101, 10.913]], "positions_angstrom": {"O1": [5.92, 8.95, 7.25], "O2": [6.5, 0.96, 1.56], "O3": [4.73, 3.15, 10.09], "O4": [3.81, 9.25, 5.46], "O5": [9.81, 4.94, 9.51], "O6": [1.84, 2.61, 9.66], "O7": [7.62, 6.35, 4.8], "O8": [2.94, 4.02, 7.15], "O9": [4.9, 6.62, 2.49], "O10": [10.43, 7.69, 9.77], "O11": [0.27, 3.4, 7.5], "O12": [9.78, 7.19, 1.46], "O13": [8.66, 9.43, 6.65], "O14": [5.4, 3.87, 2.18], "O15": [4.37, 1.11, 4.86], "O16": [0.79, 4.89, 5.34], "O17": [3.0, 8.47, 8.51], "O18": [10.64, 4.6, 1.45], "O19": [6.37, 9.04, 4.39], "O20": [2.04, 5.55, 9.33], "O21": [6.69, 1.15, 6.98], "O22": [1.56, 1.5, 5.84], "O23": [7.28, 8.79, 1.49], "O24": [6.85, 0.42, 9.81], "O25": [7.48, 5.99, 2.14], "O26": [5.34, 8.42, 10.46], "O27": [2.29, 5.14, 2.94], "O28": [6.1, 3.7, 5.0], "O29": [8.24, 4.05, 6.85], "O30": [1.29, 0.36, 8.32], "O31": [7.5, 6.68, 7.44], "O32": [1.8, 9.59, 10.68], "O33": [0.9, 9.57, 5.97], "O34": [9.41, 0.89, 8.47], "O35": [2.54, 3.85, 0.85], "O36": [9.06, 3.63, 4.31], "O37": [9.48, 1.37, 5.72], "O38": [9.7, -0.19, 11.23], "O39": [3.92, 1.31, 7.78], "O40": [8.08, 3.59, 1.12], "O41": [8.03, 8.69, 9.21], "O42": [1.45, 1.08, 0.92], "O43": [2.27, 7.43, 3.95], "O44": [7.36, 2.96, 9.67], "O45": [1.53, 10.26, 3.21], "O46": [9.19, 9.48, 3.32], "O47": [4.82, 6.32, 5.17], "O48": [4.97, 6.29, 7.97], "O49": [2.33, 6.69, 6.5], "O50": [10.19, 6.74, 4.07], "O51": [10.32, 6.41, 6.93], "O52": [7.57, 6.5, 10.36], "O53": [10.01, 2.49, 10.49], "O54": [8.98, 1.26, 2.2], "O55": [6.88, 1.05, 4.25], "O56": [2.14, 6.92, 0.93], "O57": [3.67, 1.61, 2.14], "O58": [4.33, 9.41, 2.17], "O59": [0.57, 2.4, 3.29], "O60": [5.45, 3.69, 7.64], "O61": [4.99, 5.65, 10.79], "O62": [4.11, 0.42, 10.58], "O63": [3.42, 3.53, 4.47], "Sc64": [9.56, 3.13, 2.46], "Sc65": [4.39, 2.8, 6.05], "Sc66": [9.19, 6.71, 8.6], "Sc67": [9.34, 5.32, 5.41], "Sc68": [2.61, 10.26, 1.5], "Sc69": [2.02, 2.23, 7.72], "Sc70": [4.03, 4.77, 8.87], "Sc71": [5.4, 2.01, 3.08], "Sc72": [3.97, 7.75, 6.91], "Sc73": [6.36, 5.16, 6.64], "Sc74": [5.76, 1.93, 8.77], "Sc75": [3.26, 2.12, 0.15], "Sc76": [9.01, 8.55, 0.05], "Sc77": [5.55, 10.08, 0.5], "Sc78": [1.72, 7.7, 9.99], "Sc79": [8.94, 5.42, 0.62], "Sc80": [-0.39, 10.89, 6.84], "Sc81": [1.17, 5.24, 7.44], "Sc82": [2.37, 3.09, 2.8], "Sc83": [7.77, 2.39, 5.55], "Sc84": [7.61, 10.4, 8.22], "Sc85": [6.18, 7.11, 0.94], "Sc86": [0.82, 4.22, 10.56], "Sc87": [7.37, 8.13, 5.98], "Sc88": [0.87, 7.71, 5.48], "Sc89": [8.61, 7.55, 3.05], "Sc90": [3.53, 5.56, 1.33], "Sc91": [5.51, 10.53, 5.68], "Sc92": [6.29, 7.58, 8.94], "Sc93": [2.85, 10.33, 9.07], "Sc94": [9.14, 3.12, 8.57], "Sc95": [0.04, 0.42, 2.34], "Sc96": [6.23, 3.95, 0.29], "Sc97": [0.89, 6.57, 2.48], "Sc98": [4.29, 8.16, 3.73], "Sc99": [7.44, 10.43, 3.02], "Sc100": [6.1, 5.31, 3.58], "Sc101": [2.54, -0.04, 4.89], "Sc102": [2.83, 5.45, 4.86], "Sc103": [0.22, 2.91, 5.29], "Sc104": [8.21, 1.5, 0.21], "Sc105": [0.36, 1.0, 10.06], "Na106": [10.2, 7.95, 7.74]}}, "gap_in_hse06_ev": 5.66, "gap_in_r2scan_ev": 4.41, "levels": [{"charges": "+1/0", "above_valence_edge_in_hse06_ev": 4.98, "below_conduction_edge_in_hse06_ev": 0.69, "above_valence_edge_in_r2scan_ev": 4.14, "notes_on_hse06": ["Here a carrier lies mainly on the film's atoms beyond the defect's first neighbours at charge 0, in a trap that the film has anyway or that the defect made."]}], "states_in_hse06": [{"charge": "+1", "unpaired_electrons": 0, "lowest_of_the_charges_tried_at_fermi_levels": "below 4.98 eV", "formation_energy_in_r2scan_ev": -3.04, "correction_included_in_hse06_ev": 0.21, "bonds_of_the_added_Na": "O at 2.17, O at 2.19, O at 2.31, O at 2.39, O at 2.46 Å", "unpaired_electrons_tried_in_either_method": [0], "starts": {"HSE06": 1, "r²SCAN": 7}, "largest_force_ev_per_angstrom": 0.032, "relaxed_positions_of_atoms_that_moved_over_0.15_angstrom": {"Sc78": [1.79, 7.62, 10.11], "Sc80": [-0.46, 11.03, 6.73], "Sc88": [0.91, 7.71, 5.32], "Na106": [11.26, 8.55, 7.91]}}, {"charge": "0", "unpaired_electrons": 1, "carriers": "some trapped elsewhere in the film", "lowest_of_the_charges_tried_at_fermi_levels": "above 4.98 eV", "formation_energy_in_r2scan_ev": 1.1, "bonds_of_the_added_Na": "O at 2.16, O at 2.17, O at 2.31, O at 2.36, O at 2.46 Å", "atoms_with_most_spin": [{"atom": "Sc96", "spin": 0.44, "from_the_added_atom_angstrom": 7.7, "bonds": "O at 2.05, O at 2.11, O at 2.13, O at 2.13, O at 2.22 Å"}, {"atom": "Sc79", "spin": 0.25, "from_the_added_atom_angstrom": 5.4, "bonds": "O at 2.06, O at 2.11, O at 2.12, O at 2.15, O at 2.25, O at 2.28 Å"}], "other_minima": [{"uncorrected_energy_over_this_in_hse06_ev": 0.2, "unpaired_electrons": 1}], "unpaired_electrons_tried_in_either_method": [1], "starts": {"HSE06": 2, "r²SCAN": 13}, "largest_force_ev_per_angstrom": 0.039, "relaxed_positions_of_atoms_that_moved_over_0.15_angstrom": {"O32": [1.91, 9.49, 10.73], "O40": [8.03, 3.44, 1.22], "O41": [8.12, 8.8, 9.1], "O52": [7.72, 6.75, 10.34], "Sc78": [1.81, 7.61, 10.1], "Sc79": [8.79, 5.3, 0.59], "Sc80": [-0.45, 11.04, 6.73], "Sc88": [0.92, 7.71, 5.29], "Na106": [11.3, 8.55, 7.88]}}]}